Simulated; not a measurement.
{"fragment": "Ta(CH3O)5(NH3)", "formula": "TaC5H18NO5", "face": "ε-TaN(10-11)", "about": "Part of a network of reactions for the thermal atomic layer deposition of TaN on itself. The slab was cut from the crystal at rev-vdW-DF2's lattice (a = 5.210, c = 2.913 Å), and is 9.2 Å thick, with its lowest 58% of atoms held and N outermost. In rev-vdW-DF2 it had the lowest surface energy of 12 endings with the film's own formula, of 4 low-index faces that aren't polar, each in its smallest cell. In rev-vdW-DF2's tests of this slab with Cl, CO and an adatom, a finer k-mesh than the energies' moved an energy of adsorption by up to 0.02 eV (0.7%), a wider cell (where the site was the same) by 0.006 eV (0.3%), and more held layers by 0.03 eV (1.1%), where the percentages are of those energies' mean size. Vibrations are taken on a rigid slab, so by the reduced mass the stretch of a bond to one of its N, other than H's, can be a quarter or more too low. The film is taken to be this form of the crystal, though it may grow in another, or be amorphous.", "method": "Plane-wave PAW DFT. rev-vdW-DF2 made the structures and vibrations, from starts that learned potentials proposed, and r²SCAN+rVV10, optB88-vdW and RPBE are single points on those structures. optB88-vdW is close kin to rev-vdW-DF2, so their agreement shows little, and RPBE has no dispersion, so it binds large fragments too weakly. A star marks what is adsorbed. Each fragment is alone in its cell on a clean face, where a film that grows is crowded and rough. Energies are electronic, with no zero-point energy unless they say so. The slab is Ta84N84, with its lowest 98 atoms held, in a cell of 1.96 nm² by 27.5 Å, with a dipole correction. Its k-mesh is 2×2 shifted for structures and 2×2 shifted for energies, which are extrapolated from a Gaussian smearing of 0.2 eV. Each energy had a search for lower electronic states. rev-vdW-DF2's also tested for a magnet, and the other methods have spin only where it found one. Free molecules and solids were relaxed in rev-vdW-DF2 too, in cells and meshes of their own, and each method has one cutoff for them and the slab. Atoms count as bonded within 1.22 times the sum of their covalent radii plus 0.1 Å, and hollows of different stacking aren't told apart. Wavenumbers are with the slab held still, so by the reduced mass the stretch of a bond to one of its atoms is too low, by up to about half where that atom is much the lighter.", "search": "The learned potential PET-MAD relaxed 112 starts, which were made by docking it at random sites. It then tried 96 changes to the lowest. Another learned potential relaxed 144 more starts. DFT relaxed 3 of the proposed structures.", "known_errors": ["Against 9 binding energies of H, O and small molecules on Ru, Rh and Ir, derived from measurements, the mean absolute error was 0.33 eV (29% of the mean size) in rev-vdW-DF2, 0.49 (43%) in r²SCAN+rVV10, 0.33 (29%) in optB88-vdW and 0.29 (25%) in RPBE. In rev-vdW-DF2, all of them were too strong. RPBE's error is mostly that of NH₃ and two alkanes, which it binds too weakly or not at all. In rev-vdW-DF2, 7 differences between them of over 0.2 eV (0.61 on average) were 25% off, and 100% had the right sign. So rev-vdW-DF2 missed our pass mark (0.2 eV and 25%, with differences under 50% off and 85% right in sign). Trends between faces are barely tested. No measured case had a halogen, a precursor or a large ligand, or was on Mo or a compound.", "In all 26 whole reactions that were checked against tabulated enthalpies (of metal halides, carbonyls and RuO₄), all four methods put the way from the gaseous precursor to the film too far uphill, by a mean 1.6 to 1.9 eV a molecule (47% to 57% of the mean size). Their spread doesn't show this error, and how it's shared among the steps is unknown.", "A random 75 early fragments were searched again, about three times as hard and from another seed. In rev-vdW-DF2 that found a state over 0.1 eV lower (3% of a mean formation energy) in 6 of them, by at most 0.8 eV. The larger ones among them had had about 50 to 65 starts on PET-MAD, where later ones have 112."], "first_starts_that_became_something_else_on_PET-MAD": {"Ta(CH3O)4(NH3)* + CH3O*": 46, "Ta(CH3O)5* + NH3*": 8, "Ta(CH3O)3(NH3)* + 2 CH3O*": 8, "Ta(CH3O)4* + CH3O* + NH3*": 3, "others": 1}, "formation_energy_eV": {"reaction": "Ta(solid) + 5 CH4(g) + 5 H2O(g) + NH3(g) → Ta(CH3O)5(NH3)* + 7.5 H2(g)", "rev-vdW-DF2": -2.98, "r²SCAN+rVV10": -3.26, "optB88-vdW": -3.77, "RPBE": 1.46, "range": "5.23 eV, 182% of their mean size (0.79 eV without RPBE)", "signs": "differ, but only by RPBE's"}, "in_rev-vdW-DF2": {"bonded": "Ta to 1 N and 4 Ta; O to 1 Ta (×3)", "bonds_to_the_slab_Å": {"Ta1–N(s)": [2.2], "Ta1–Ta(s)": [3.0, 3.15, 3.52, 3.58], "O16–Ta(s)": [2.0], "O21–Ta(s)": [2.08], "O26–Ta(s)": [2.06]}, "own_bonds_Å": {"Ta1–O6": 1.99, "C2–O6": 1.4, "Ta1–O11": 1.96, "C7–O11": 1.39, "Ta1–O16": 2.4, "C12–O16": 1.43, "Ta1–O21": 2.26, "C17–O21": 1.44, "Ta1–O26": 2.19, "C22–O26": 1.44, "Ta1–N27": 2.34}, "bader_charge_e": -0.56, "bader_charges_e": {"Ta1": 2.4, "C2": 0.55, "O6": -1.13, "C7": 0.57, "O11": -1.13, "C12": 0.48, "O16": -1.15, "C17": 0.46, "O21": -1.14, "C22": 0.46, "O26": -1.17, "N27": -1.02}, "work_function_eV": {"clean": 4.27, "with_it": 3.47}, "d_band_centre_of_the_bonded_atoms_when_clean_eV": 0.9, "largest_move_of_a_slab_atom_Å": 0.21, "wavenumbers_cm-1": "53 67 82 87 94 112 117 124 131 139 147 154 159 170 173 188 195 205 209 230 237 242 249 258 269 280 296 302 320 346 351 370 425 442 456 468 505 640 661 952 1002 1006 1083 1095 1105 1123 1124 1126 1128 1138 1141 1144 1150 1153 1176 1373 1395 1405 1411 1412 1414 1418 1423 1426 1436 1437 1441 1446 1451 1453 1573 1608 2599 2838 2867 2900 2920 2928 2928 2933 2941 2985 3001 3006 3011 3022 3055 3314 3420 3452", "poses_and_their_eV_above_it_on_the_structures_mesh": [["Ta to 1 N and 4 Ta; O to 1 Ta (×3)", 0.0], ["Ta to 1 N and 4 Ta; O to 1 Ta (×3)", 0.03], ["Ta to 1 N and 3 Ta; O to 1 Ta (×3); C to 1 Ta; H to 1 Ta", 1.04]], "structure_Å": "Ta1 0.00 0.00 1.62; C2 -0.28 0.40 4.70; H3 0.56 -0.08 5.25; H4 -1.15 0.38 5.37; H5 -0.02 1.46 4.52; O6 -0.56 -0.26 3.50; C7 1.50 2.72 2.31; H8 1.18 3.77 2.18; H9 2.37 2.52 1.62; H10 1.90 2.61 3.34; O11 0.44 1.85 2.06; C12 -2.58 1.92 2.63; H13 -2.67 1.25 3.50; H14 -3.57 2.34 2.39; H15 -1.88 2.74 2.86; O16 -2.09 1.18 1.51; C17 -2.75 -1.60 2.38; H18 -3.07 -2.65 2.31; H19 -2.27 -1.41 3.34; H20 -3.63 -0.95 2.25; O21 -1.79 -1.35 1.33; C22 0.20 -3.16 2.31; H23 -0.06 -2.78 3.31; H24 0.98 -3.93 2.38; H25 -0.69 -3.60 1.83; O26 0.72 -2.07 1.53; N27 2.06 -0.17 2.72; H28 2.38 -1.13 2.57; H29 2.02 0.02 3.73; H30 2.76 0.45 2.30; Ta(s) 0.25 0.70 -1.29; Ta(s) -2.14 -1.70 -0.70; Ta(s) 1.15 -2.05 -0.49; Ta(s) -2.35 1.68 -0.41; N(s) 1.60 -0.09 0.11"}, "run_times": ["a search for a fragment's poses with the learned potential PET-MAD (198 atoms): 3,952 s on 16 vCPUs (Intel Xeon).", "relaxations with a learned potential, and not DFT (198 atoms): 73 s on one shared H100.", "rev-vdW-DF2 relaxation of a slab, 4 runs (168 to 198 atoms): 202 to 4,386 s each on 16 vCPUs (AMD EPYC, Intel Xeon).", "a run of the DFT code that needed more memory, 2 runs (168 to 198 atoms): 312 to 390 s each on 16 vCPUs (AMD EPYC).", "rev-vdW-DF2 single point on a slab, with a search for lower electronic states, 2 runs (168 to 198 atoms): 566 to 890 s each on 32 vCPUs (AMD EPYC).", "r²SCAN+rVV10 single point on a slab, with a search for lower electronic states, 2 runs (168 to 198 atoms): 604 to 1,000 s each on 16 vCPUs (AMD EPYC, Intel Xeon).", "optB88-vdW single point on a slab, with a search for lower electronic states, 2 runs (168 to 198 atoms): 267 to 496 s each on 16 vCPUs (AMD EPYC, Intel Xeon).", "RPBE single point on a slab, with a search for lower electronic states, 2 runs (168 to 198 atoms): 325 to 431 s each on 16 vCPUs (Intel Xeon).", "rev-vdW-DF2 single point on a slab, with a search for lower electronic states (168 atoms): 192 s on 16 vCPUs (AMD EPYC).", "rev-vdW-DF2 force constants of an adsorbate by finite differences in the DFT code, 5 runs (198 atoms): 3,355 to 8,583 s each on 16 vCPUs (AMD EPYC, Intel Xeon)."]}